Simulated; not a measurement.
{"formula": "Fe2Sb3Se", "space_group": "Pm", "property": "magnetocrystalline anisotropy and orbital moments", "method": {"name": "r²SCAN with spin–orbit coupling, in the projected form, by second variation, summed by tetrahedra, without the spins' canting", "program": "dft", "known_error": "On 20 ferromagnetic metals in our tests, given their measured structures and orders, it had the measured easy direction for 16 and the anisotropy constant within a factor of two for 10, but another order can reverse its sign. r²SCAN has no unique form for spins that can tilt. On 60 random magnets with small cells, in the DFT code but with smearing, older PAW data and coarser k-meshes, the spin–orbit part in its multicollinear form, which we trust less, differed from the projected form's by a median of 21%, and had the other sign for 6."}, "notes": ["The anisotropy is for 0 K, and includes the dipolar energy. We haven't tested the orbital moments against measurements.", "The remaining notes are on the crystal's structure and ground state.", "r²SCAN can give a metal moments that are too large, or that the real one lacks, and can choose the wrong order.", "r²SCAN puts the magnetic metals Cr, Fe and Co too low in energy beside many of their compounds, so this crystal's energy above the hull may be too high."], "structure": {"cell": {"a": 5.452, "b": 3.463, "c": 6.394, "beta": 91.58}, "sites": [["Fe", "1a", 0, 0, 0], ["Fe", "1b", 0.4731, 0.5, 0.4808], ["Sb", "1a", 0.1792, 0, 0.6372], ["Sb", "1a", 0.7827, 0, 0.3457], ["Sb", "1b", 0.6853, 0.5, 0.8505], ["Se", "1b", 0.286, 0.5, 0.1298]], "relaxed_in": "r²SCAN", "starting_structure": "a calculated one from the Open Quantum Materials Database"}, "values": {"anisotropy_constant_MJ_per_m3": 0.28, "anisotropy_energy_meV_per_magnetic_atom": 0.1, "easy_axis": "[1 0 0.35]", "direction_is_clear_of_the_k_point_error": true, "orbital_moments_μB": {"spins along [1 0 0.35]": {"Fe1": 0.079, "Fe2": 0.072}, "spins along [−0.46 0 1]": {"Fe1": 0.055, "Fe2": 0.084}}}, "ground_state": {"method": "r²SCAN", "program": "dft", "energy_above_hull_meV_per_atom": 121, "magnetic_order": "ferrimagnetic"}, "notes_on_the_results": {"notes": ["In the calculated order, spins are parallel out to 3.46 Å, and opposed in all of the Fe1–Fe2 pairs at 4.32 Å and in all at 4.60 Å. An element's sites are numbered as they come in the structure. The real crystal's pattern can be another.", "Spin–orbit coupling is added to the collinear state by second variation. In r²SCAN the spin moments within atomic spheres are Fe1 −1.76, Fe2 1.86 μB.", "The easiest direction is [1 0 0.35]. Spins along [−0.46 0 1] cost 0.105 meV per magnetic atom more, and along b, the hardest, 0.107. The barrier between the first two is K = 0.278 MJ/m³, to within about 0.031 from the k-points and how they are summed.", "In meV per magnetic atom, the energy along [−0.46 0 1] less that along [1 0 0.35] is made of +0.102 from spin–orbit coupling in second variation with smearing, +0.000 from removing the smearing and +0.003 from the dipolar fields between the atoms (without a sample's shape). Half the change in each element's spin–orbit energy is Fe +0.044, Sb +0.152, Se −0.095. That splits what two elements cause together equally between them, and would add up to the first part if second order were exact.", "Orbital moments are means over a site's atoms, projected on orthogonalised (Löwdin) atomic orbitals, in second variation, and positive where parallel to the atom's spin.", "The dipolar part is summed over the spin density of the run without spin–orbit coupling. It leaves out each atom's field on itself, taking an atom to be all the points that lie nearest to it. With touching spheres as the atoms, it would be +0.004 meV per magnetic atom, in place of +0.003.", "In its projected form, r²SCAN sees the spin density only along the direction that is being tested, so a tilt of the spins away from that direction has no exchange field. Symmetry lets the spins cant when they lie along some of these directions. The projected form leaves out the energy of that canting, which can exceed the whole anisotropy, and reverse its sign.", "The finest k-mesh has 10,206 points. The directions' energies are summed on it by tetrahedra, which have no smearing but converge more slowly with the k-mesh. The density, the spin and orbital moments and the elements' shares have a Gaussian smearing of 0.1 eV. The PAW data and the cutoff, of 561 eV, are the defaults of the DFT code."]}, "run_times": {"this_property": ["r²SCAN single point (6 atoms, 378 k-points, spin-polarised): 44 s on 4 vCPUs (Intel Xeon).", "NumPy and SciPy, dipolar sum over the spin density: 2 s on 4 vCPUs (Intel Xeon).", "r²SCAN single point with force-theorem magnetic anisotropy, continued from the converged state, 2 runs (6 atoms, 378 k-points, spin-polarised): 6.9 min (3,024-point k-mesh for the non-self-consistent bands) and 21 min (10,206-point k-mesh for the non-self-consistent bands) on 4 vCPUs (Intel Xeon).", "Together these used 1.9 vCPU-hours."]}}